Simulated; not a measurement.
{"formula": "CsTl2Cu2F7", "space_group": "Immm", "property": "refractive index and optical absorption", "method": {"name": "r²SCAN by independent particles, moved to HSE06's gap, without excitons, local fields, phonons or spin–orbit coupling", "program": "dft", "known_error": "We have no test on magnets, and in our tests on 54 other crystals with direct gaps over 1.2 eV, it missed the refractive index measured below the gap by 3% on average."}, "notes": ["The onsets share the error of HSE06's gap. In our tests on 44 magnetic insulators of 3d metals, HSE06 missed the measured gap, mostly an edge of absorption, by 0.7 eV on average, and was usually too wide.", "The remaining notes are on the crystal's structure and ground state.", "r²SCAN can choose the wrong magnetic order, or give one to a crystal that really has none."], "caution": "Some of these results are doubtful; see the notes after them.", "values": {"refractive_index_at_long_wavelengths": 1.74, "electronic_permittivity": 3.02, "refractive_index_at_589_nm": 1.77, "refractive_index_at_589_nm_by_polarisation": {"along a": 1.81, "along b": 1.69, "along c": 1.8}, "birefringence_at_long_wavelengths": 0.1, "birefringence_at_589_nm": 0.115, "abbe_number": 30, "onset_of_direct_absorption_at_1_per_μm_eV": 3.68, "onset_above_band_gap_eV": 0.06, "onset_of_direct_absorption_at_10_per_μm_eV": 4.5, "direct_absorption_at_589_nm_per_μm": 0, "efficiency_of_an_ideal_solar_cell_0.5_μm_thick_by_direct_absorption_percent": 0.6}, "structure": {"cell": {"a": 3.987, "b": 4.557, "c": 21.483}, "sites": [["Cs", "2a", 0, 0, 0], ["Tl", "4i", 0, 0, 0.1839], ["Cu", "4i", 0, 0, 0.4073], ["F", "2c", 0.5, 0.5, 0], ["F", "4i", 0, 0, 0.3206], ["F", "4j", 0.5, 0, 0.1003], ["F", "4j", 0.5, 0, 0.4071]], "relaxed_in": "r²SCAN", "starting_structure": "a calculated one from the Alexandria database"}, "ground_state": {"method": "r²SCAN", "program": "dft", "energy_above_hull_meV_per_atom": 41, "magnetic_order": "antiferromagnetic", "kind_of_order_is_decided_in_this_method": false}, "notes_on_the_results": {"notes": ["Every transition is moved up by 2.83 eV, which makes the least direct gap 3.65 eV, as in HSE06. The band gap in HSE06 is 3.62 eV, and without phonons nothing is absorbed between the two.", "The transition across r²SCAN's least direct gap is forbidden or nearly so: its Kane energy 2|p|²/m is under 0.01 eV. No transition at that point up to 3.0 eV higher has a mean Kane energy of 1 eV.", "The polarisations' onsets lie close together: their spread, from where one reaches 1 per μm to where all do, is 0.04 eV.", "Up to 11 eV, the mean ε₂, smoothed by 0.1 eV, has peaks of 0.44 at 4.0 eV, 1.8 at 5.0 eV, 3.5 at 8.6 eV and 3.1 at 10.2 eV.", "The shift exceeds the gap that it corrects, so the strength of the absorption near the edge is uncertain. Where that absorption is strong, the index is uncertain too, even at long wavelengths. In a magnet one shift for all transitions is crude, and those within an ion's own shell, which colour many such crystals, are missing. If p, d or f levels of Tl form a band edge, spin–orbit coupling mixes them, which can brighten a weak or forbidden transition, though not one that parity forbids.", "The order of its spins splits polarisations that the given structure makes alike, so the spread of the onsets is unsure, and the birefringence may owe something to that order.", "The remaining notes are on the crystal's structure and ground state.", "The crystal's relaxation began in space group I4/mmm with 12 atoms in the primitive cell, and didn't keep that symmetry.", "Against the structure on which the magnetic orders were first compared, the lowest one's relaxation strains the crystal by up to 7.4% and shifts atoms by up to 0.09 Å.", "The magnetic order is in doubt, since the runs that ranked the orders may have filled the orbitals differently.", "Without a U, the gap in r²SCAN of a compound with moments on an open d shell can be several times too narrow."]}, "run_times": {"this_property": ["HSE06 single point with band energies (24 atoms, 25 k-points, bands at 5 k-points, spin-polarised): 2.1 min on 16 vCPUs (Intel Xeon).", "r²SCAN single point with independent-particle optics (24 atoms, 288 k-points, 202 bands, k·p interpolation between the k-points, spin-polarised): 3.8 min on 16 vCPUs (Intel Xeon).", "r²SCAN single point with independent-particle optics (24 atoms, 288 k-points, 1 k-point for the optics, 32 empty bands, spin-polarised): 3.3 min on 16 vCPUs (Intel Xeon).", "Together these used 2.5 vCPU-hours."]}}